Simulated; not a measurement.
{"formula": "Hg3CdS4", "space_group": "Pmn2_1", "property": "spontaneous polarisation and its reversal", "method": {"name": "r²SCAN+rVV10, by the Berry phase along a path from a relaxed non-polar structure, at 0 K", "program": "The DFT code, with our own scripts for that structure, the path, the branch and the barrier", "known_error": "In our tests on 22 ferroelectric phases, the polarisation at 0 K was typically 28% from the one measured at finite temperature and usually too high, by half or more in all five with barriers under 5 meV per atom. At worst it was 6.6 times the measured one in SrBi₂Ta₂O₉ and 3.5 times in Sn₂P₂S₆, or 1.9 and 2.3 times other published values, which we took up only after seeing those misses. No measurement tests the barrier or the field."}, "notes": ["The polarisation is the change from the reference, a non-polar structure halfway to the reversed crystal, on the one branch that the Berry phase follows over 7 points of a path from there to the crystal, which are interpolated and not relaxed. It is the charge that this route carries, and one that moves other atoms, or turns whole molecules, can give another size or the opposite sign.", "The reference was relaxed with its symmetry held, and is given with its own axes, origin and order of sites.", "The shifts of the crystal's sites run from the reference to the crystal, and are measured from the mean of the S atoms.", "The reference is the top of the path. Another route could be easier.", "The ideal field comes from the path's steepest slope of the energy against the polarisation, with the whole crystal turning over at once. Real crystals switch at far lower fields, by moving the walls between domains, if they don't break down first.", "The search went on to far references, which take a large shear, or a shift of over 1.2 Å for some atom or 0.56 Å as a root mean square.", "Of six far references that were found, DFT was given only the one that a learned potential, PET-OMat, chose after relaxing each itself. No value here is the potential's.", "Spin–orbit coupling, which the path leaves out, may narrow the gap along it, and if it closes the gap the polarisation doesn't hold.", "The tests that give the known error had no compound of Hg.", "Beside a near reference, a far one is taken for the top of the polar well only where a firm path with a low barrier leads to it."], "caution": "The crystal's structure or ground state is in some doubt; see the notes after the results.", "values": {"spontaneous_polarisation_μC_per_cm2": 52.3, "switching_barrier_upper_bound_meV_per_atom": 82.4, "polar_well_depth_upper_bound_meV_per_atom": 82.4, "ideal_switching_field_upper_bound_MV_per_cm": 16.6, "its_components_along_the_axes_μC_per_cm2": {"c": -52.3}, "quanta_between_branches_μC_per_cm2": {"c": 26.7}, "shifts_along_the_polarisation_Å": {"Hg1": 0.84, "Hg2": 0.84, "Cd": 0.84, "S1": 0.0, "S2": -0.02, "S3": 0.01}, "reference_band_gap_eV": 0.26, "reference_energy_above_the_crystal_meV_per_atom": 82.4, "reference_structure": {"space_group": "Pmmn", "origin_choice": 2, "cell": {"a": 6.084, "b": 8.678, "c": 7.516}, "sites": [["Hg", "2a", 0.25, 0.25, 0.1706], ["Hg", "4e", 0.25, 0.5001, 0.6658], ["Cd", "2b", 0.25, 0.75, 0.1651], ["S", "2a", 0.25, 0.25, 0.8348], ["S", "2b", 0.25, 0.75, 0.8328], ["S", "4e", 0.25, 0.5012, 0.3329]]}}, "structure": {"cell": {"a": 8.323, "b": 7.209, "c": 6.791}, "sites": [["Hg", "2a", 0, 0.1672, 0], ["Hg", "4b", 0.2497, 0.3333, 0.4999], ["Cd", "2a", 0, 0.8327, 0.4997], ["S", "2a", 0, 0.1641, 0.6231], ["S", "2a", 0, 0.8332, 0.1262], ["S", "4b", 0.2486, 0.6673, 0.6229]], "relaxed_in": "r²SCAN+rVV10", "starting_structure": "a calculated one from the Alexandria database"}, "ground_state": {"method": "r²SCAN+rVV10", "program": "dft", "energy_above_hull_meV_per_atom": 36, "magnetic_order": "none"}, "notes_on_the_results": {"notes": ["The path has a gap at every point that was calculated.", "A far one, in space group Pmna, lies 73.8 meV per atom above the crystal. It gives no polarisation, since it has no gap, or one under 0.15 eV, in r²SCAN+rVV10 (whose gaps are usually too narrow).", "The remaining notes are on the crystal's structure and ground state.", "In r²SCAN+rVV10, a gap as narrow as this crystal's is often half the real one, or less."]}, "run_times": {"this_property": ["r²SCAN+rVV10 relaxation, 4 runs (16 atoms): from 13 s (120 k-points, 2 steps) to 34 s (48 k-points, 13 steps) on 16 vCPUs (AMD EPYC), summing to 80 s.", "r²SCAN+rVV10 single point with band energies, 6 runs (16 atoms): from 9 s (72 k-points, bands at 17 k-points) to 34 s (72 k-points, bands at 384 k-points) on 16 vCPUs (AMD EPYC), summing to 99 s.", "r²SCAN+rVV10 single point with band energies (16 atoms, 60 k-points, bands at 9 k-points): 25 s on 4 vCPUs (AMD EPYC).", "r²SCAN+rVV10 single point with Berry-phase polarisation, 7 runs (16 atoms, 80 k-points): 83 s to 2.2 min each on 4 vCPUs (AMD EPYC), summing to 13 min.", "The learned potential PET-OMat, screening of polarisation-switching paths (16 atoms, 6 paths): 48 s on 4 vCPUs (AMD EPYC).", "r²SCAN+rVV10 single point (16 atoms, 96 k-points): 28 s on 4 vCPUs (AMD EPYC).", "Together these used 1.8 vCPU-hours."]}}